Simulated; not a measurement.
{"formula": "CaPtF6", "space_group": "R-3", "property": "elastic stiffness", "method": {"name": "r²SCAN, from the stresses under strains of about 1% with the atoms relaxed, at 0 K", "program": "dft", "known_error": "In our tests of r²SCAN on semiconductors and insulators without moments, the bulk modulus was typically 6% from the measured one (167 crystals), and the shear modulus 4%, mostly too high (57)."}, "notes": ["The constants are the independent ones, in Voigt's notation, with x along a and y in the plane of a and b.", "The first three moduli are a polycrystal's, as Hill's means of Reuss's and Voigt's bounds, and they give the sound speeds and the Debye temperature. The hydrostatic bulk modulus is a single crystal's, in the limit of zero pressure. The minimum conductivity is Cahill's estimate of what vibrations alone would carry in the same solid fully disordered, at high temperature, and isn't the crystal's.", "An elastically stable crystal can still have unstable vibrations.", "The values leave out spin–orbit coupling.", "The remaining notes are on the crystal's structure and ground state.", "In our tests on compounds of Rh, Ir, Pd, Pt or Au with oxygen or a halogen, the gap in r²SCAN was typically 30 to 50% narrower than HSE06's, which may itself be too wide.", "With spin–orbit coupling a gap in r²SCAN is usually too narrow, so it needn't be nearer the real one than the gap without."], "caution": "Some of these results are doubtful; see the notes after them.", "structure": {"cell": {"a": 5.227, "c": 14.859}, "sites": [["Ca", "3a", 0, 0, 0], ["Pt", "3b", 0, 0, 0.5], ["F", "18f", 0.0328, 0.3677, 0.2437]], "relaxed_in": "r²SCAN", "starting_structure": "a measured one from the Crystallography Open Database"}, "values": {"bulk_modulus_GPa": 18.4, "shear_modulus_GPa": 14.3, "young_modulus_GPa": 34.0, "poisson_ratio": 0.19, "elastically_stable": true, "elastic_constants_GPa": {"C11": 30.8, "C12": 0.9, "C13": 19.5, "C33": 51.4, "C44": 30.0, "C14": -13.5, "C15": -7.5}, "density_g_per_cm3": 4.95, "hydrostatic_bulk_modulus_GPa": 15.4, "bulk_modulus_bounds_GPa": [15.4, 21.4], "shear_modulus_bounds_GPa": [8.7, 19.9], "universal_anisotropy_index": 6.8, "bulk_over_shear_modulus": 1.29, "young_moduli_along_x_y_z_GPa": [15.3, 15.3, 27.4], "linear_compressibilities_along_x_y_z_per_TPa": [36.7, 36.7, -8.4], "longitudinal_sound_speed_km_per_s": 2.75, "transverse_sound_speed_km_per_s": 1.7, "mean_sound_speed_km_per_s": 1.87, "debye_temperature_K": 228, "minimum_lattice_thermal_conductivity_W_per_m_K": 0.57}, "measured": ["Measured: density 4.86 g/cm³ (LiSbF6 type, powder)."], "ground_state": {"method": "r²SCAN", "program": "dft", "energy_above_hull_meV_per_atom": 0, "magnetic_order": "none"}, "notes_on_the_results": {"notes": ["The crystal is so anisotropic that its polycrystal's moduli are only a rough guide."]}, "run_times": {"this_property": ["r²SCAN relaxation in a fixed cell for the elastic constants, 4 runs (8 atoms, 196 k-points, 4 steps): 12 to 24 s each on 16 vCPUs, summing to 71 s.", "r²SCAN relaxation in a fixed cell for the elastic constants (8 atoms, 196 k-points, 2 steps): 8 s on 4 vCPUs (AMD EPYC).", "Together these used 19 vCPU-minutes."]}}